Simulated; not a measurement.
{"formula": "PdC6N2H18Cl2", "space_group": "C2/m", "property": "band gap", "method": {"name": "HSE06, without phonons or spin–orbit coupling, but for the values that name the coupling", "program": "dft", "known_error": ""}, "notes": ["If this gap lies between the filled and the empty d levels of Pd, excitations within that shell can absorb light far below it.", "Coordinates of k are in the reciprocal axes of the conventional cell."], "structure": {"cell": {"a": 8.785, "b": 8.177, "c": 7.469, "beta": 92.6}, "sites": [["N", "4i", 0.1951, 0, 0.8613], ["H", "4i", 0.3711, 0, 0.2804], ["H", "8j", 0.0953, 0.1079, 0.6323], ["H", "8j", 0.1225, 0.3928, 0.4022], ["H", "8j", 0.2019, 0.1076, 0.3192], ["H", "8j", 0.2399, 0.4006, 0.1021], ["Pd", "2a", 0, 0, 0], ["C", "4i", 0.1645, 0, 0.6655], ["C", "4i", 0.2695, 0, 0.359], ["C", "4i", 0.3084, 0, 0.5596], ["Cl", "4g", 0, 0.2816, 0]], "relaxed_in": "r²SCAN+rVV10", "starting_structure": "a measured one from the Crystallography Open Database"}, "values": {"band_gap_eV": 3.96, "gap_type": "indirect, but nearly direct", "valence_top_at": "zone-boundary point k = (1, 0, 0)", "conduction_bottom_at": "zone-boundary point k = (1, 0, −0.5)", "least_direct_gap_eV": 3.97, "least_direct_gap_at": "zone-boundary point k = (1, 0, −0.5)", "band_gap_with_spin_orbit_eV": 3.9}, "ground_state": {"method": "r²SCAN+rVV10", "program": "dft", "energy_above_hull_meV_per_atom": 90, "band_gap_eV": 2.53, "magnetic_order": "none"}, "notes_on_the_results": {"notes": ["The gap with spin–orbit coupling is HSE06's, less the 0.06 eV that the coupling takes from the gap in r²SCAN on this structure.", "The remaining notes are on the crystal's structure and ground state.", "Its volume ends 6% smaller than in the measured structure from which it began. The calculation leaves out thermal and zero-point expansion."]}, "run_times": {"this_property": ["HSE06 single point (29 atoms, 32 k-points): 8 s on 16 vCPUs (AMD EPYC).", "r²SCAN single point (29 atoms, 32 k-points): 10 s on 4 vCPUs (Intel Xeon).", "r²SCAN single point (29 atoms, 144 k-points): 16 s on 16 vCPUs (Intel Xeon).", "r²SCAN single point with band energies, 2 runs (29 atoms, 32 k-points): 5 s (bands at 36 k-points) and 7 s (bands at 86 k-points) on 16 vCPUs.", "r²SCAN+SOC single point with band energies (29 atoms, 32 k-points, with a search for the band edges over many further k-points): 7 s on 16 vCPUs (AMD EPYC).", "Together these used 12 vCPU-minutes.", "Of these, the runs added for a study of the band edges with spin–orbit coupling (methods run: r²SCAN, r²SCAN+SOC) used 10 vCPU-minutes.", "A calculation may also rest on runs that weren't added for it."]}}